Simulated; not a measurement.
{"step": "Ti(HN(CH3)2)(N(CH3)2)N* → Ti(N(CH3)2)N* + HN(CH3)2*", "face": "TiN(100)", "about": "Part of a network of reactions for the thermal atomic layer deposition of TiN on itself. The slab was cut from the crystal at rev-vdW-DF2's lattice (a = 4.230 Å), and is 6.4 Å thick, with its lowest 50% of atoms held and N and Ti outermost. In rev-vdW-DF2 it had the lowest surface energy of 6 endings with the film's own formula, of 6 low-index faces that aren't polar, each in its smallest cell. In rev-vdW-DF2's tests of this slab with Cl, CO and an adatom, a finer k-mesh than the energies' moved an energy of adsorption by up to 0.03 eV (1.4%), a wider cell (where the site was the same) by 0.010 eV (0.5%), and more held layers by 0.12 eV (6.2%), where the percentages are of those energies' mean size. Its low work function can bring the program's warning of density in the vacuum, but 7.5 Å more vacuum moved the energies of NH₃, NH₂ and Br by under 0.001 eV (0.1% of their binding). Vibrations are taken on a rigid slab, so by the reduced mass the stretch of a bond to one of its N, other than H's, can be a quarter or more too low.", "method": "Plane-wave PAW DFT in our DFT code. rev-vdW-DF2 made the structures and vibrations, from starts that learned potentials proposed, and r²SCAN+rVV10, optB88-vdW and RPBE are single points on those structures. optB88-vdW is close kin to rev-vdW-DF2, so their agreement shows little, and RPBE has no dispersion, so it binds large fragments too weakly. A star marks what is adsorbed. Each fragment is alone in its cell on a clean face, where a film that grows is crowded and rough. Energies are electronic, with no zero-point energy unless they say so. The slab is Ti48N48, with its lowest 48 atoms held, in a cell of 1.07 nm² by 25 Å, with a dipole correction. Its k-mesh is 2×2 shifted for structures and 3×3 for energies, which are extrapolated from a Gaussian smearing of 0.2 eV. Each energy had a search for lower electronic states. rev-vdW-DF2's also tested for a magnet, and the other methods have spin only where it found one. Wavenumbers are with the slab held still, so by the reduced mass the stretch of a bond to one of its atoms is too low, by up to about half where that atom is much the lighter. Reactants and products are each at their lowest found, and apart, from runs that aren't among those timed here. Atoms count as bonded within 1.22 times the sum of their covalent radii plus 0.1 Å, and hollows of different stacking aren't told apart.", "search": "The learned potential PET-MAD began 18 scans and 40 guesses with the bonds half made, and refined the lowest, which it also tried at 24 other places. Another learned potential climbed from 32 copies of the lowest tops. DFT tried 3 of the lowest paths, and a lower one may exist. Moves between sites and conformers are taken to be faster than the step. One calculator jumped between all these structures, which is the likely cause of any warning on its trajectory's energy.", "known_errors": ["Against 15 barriers of small molecules on Ru, Rh, Ir and NiAl, derived from measurements (three are those of functionals that match molecular beams, one of them RPBE), the mean absolute error was 0.41 eV (46% of the mean size) in rev-vdW-DF2, 0.50 (55%) in r²SCAN+rVV10, 0.35 (39%) in optB88-vdW and 0.16 (18%) in RPBE. On average rev-vdW-DF2 put the 7 from the gas 0.56 eV (77%) too low, the 5 splittings on the surface 0.29 eV (31%) too low and the 3 recombinations 0.28 eV (22%) too high. In rev-vdW-DF2, 29 differences between them of over 0.2 eV (0.87 on average) were 58% off, and 86% had the right sign. So rev-vdW-DF2 missed our pass mark (0.2 eV and 25%, with differences under 50% off and 85% right in sign). RPBE met it. Trends between faces are barely tested. No measured case had a halogen, a precursor or a large ligand, or was on Mo or a silicide.", "In all 26 whole reactions that were checked against tabulated enthalpies (of metal halides, carbonyls and RuO₄), all four methods put the way from the gaseous precursor to the film too far uphill, by a mean 1.6 to 1.9 eV a molecule (47% to 57% of the mean size). Their spread doesn't show this error, and how it's shared among the steps is unknown.", "A random 162 steps were searched again on PET-MAD alone, about three times as hard and from another seed. In rev-vdW-DF2 its top was over 0.1 eV lower (about 14% of a typical barrier) in 24, and that much higher in 11. Only 10 of the lower ones were converged saddles that lead to the products, and those were at most 0.5 eV lower.", "As a test of the program alone, VASP made r²SCAN+rVV10 single points on the same structures for 1099 steps of smaller fragments without spin. Its barriers differed from our DFT code's by a mean 0.004 eV (0.6% of their mean size), and by at most 0.03."], "outcome": "The top is a saddle that was converged on DFT's forces, with a negative curvature along its mode. DFT relaxations from its two sides gave the structures before and after it. Those could stop at 0.05 eV/Å, so either may be a shelf and no true minimum.", "top_above_the_reactants_eV": {"rev-vdW-DF2": 1.06, "r²SCAN+rVV10": 1.08, "optB88-vdW": 1.06, "RPBE": 1.05, "range": "0.03 eV, 3% of their mean size (0.02 eV without RPBE)"}, "reaction_energy_eV": {"rev-vdW-DF2": 0.55, "r²SCAN+rVV10": 0.47, "optB88-vdW": 0.55, "RPBE": 0.68, "range": "0.21 eV, 37% of their mean size (0.08 eV without RPBE)", "signs": "agree"}, "rates": {"about": "By transition-state theory, at kT/h over the highest in free energy of the top and the two sides, with no tunnelling, diffusion or count of equivalent paths. Where two fragments meet, a constant is per site, and is to be multiplied by both coverages. The adsorbate's atoms vibrate harmonically on a rigid slab, with imaginary modes and those under 50 cm⁻¹ raised to that, which understates the entropy of what is loosely bound.", "°C": [200, 300, 400], "forward": {"rev-vdW-DF2_zero_point_change_to_the_top_eV": -0.06, "rev-vdW-DF2_prefactor_over_the_top_at_300_°C_per_s": "5.0e+12", "log10_rate_constant_per_s": {"rev-vdW-DF2": [1.9, 3.8, 5.2], "r²SCAN+rVV10": [1.7, 3.7, 5.0], "optB88-vdW": [2.0, 3.9, 5.2], "RPBE": [2.0, 3.9, 5.3], "range": [0.3, 0.2, 0.3], "range_without_RPBE": [0.3, 0.2, 0.2]}}, "backward": {"rev-vdW-DF2_zero_point_change_to_the_top_eV": -0.06, "rev-vdW-DF2_prefactor_over_the_top_at_300_°C_per_s": "7.6e+12", "log10_rate_constant_per_s": {"rev-vdW-DF2": [8.1, 8.9, 9.6], "r²SCAN+rVV10": [7.0, 8.0, 8.8], "optB88-vdW": [8.1, 8.9, 9.5], "RPBE": [9.5, 10.2, 10.6], "range": [2.5, 2.2, 1.8], "range_without_RPBE": [1.1, 0.9, 0.8]}}}, "in_rev-vdW-DF2": {"apart": {"Ti(HN(CH3)2)(N(CH3)2)N*": "Ti to 1 N and 4 Ti; N to 1 Ti (×2)", "Ti(N(CH3)2)N*": "Ti to 1 N and 4 Ti; N to 1 Ti (×2)", "HN(CH3)2*": "N to 1 Ti"}, "along_the_path": {"before": {"eV_against_the_top_on_the_structures_mesh": -1.0, "parting_Ti1–N6_Å": 2.23, "bonded": "Ti to 1 N and 4 Ti; N to 1 Ti (×2)"}, "top": {"eV_against_the_top_on_the_structures_mesh": 0.0, "parting_Ti1–N6_Å": 3.75, "bonded": "Ti to 1 N and 4 Ti; N to 1 Ti (×2)"}, "after": {"eV_against_the_top_on_the_structures_mesh": -0.62, "parting_Ti1–N6_Å": 4.93, "bonded": "Ti to 1 N and 4 Ti; N to 1 Ti (×3)"}}, "at_the_top": {"bonds_to_the_slab_Å": {"Ti1–N(s)": [1.98], "Ti1–Ti(s)": [2.77, 2.92, 3.19, 3.21], "N16–Ti(s)": [2.31], "N21–Ti(s)": [1.94]}, "own_bonds_Å": {"C2–N6": 1.45, "N6–C8": 1.46, "Ti1–N16": 2.05, "C12–N16": 1.47, "N16–C17": 1.46, "Ti1–N21": 1.72}, "bader_charge_e": -0.3, "bader_charges_e": {"Ti1": 1.57, "C2": 0.28, "N6": -0.97, "C8": 0.33, "C12": 0.31, "N16": -1.16, "C17": 0.31, "N21": -1.2}, "work_function_eV": {"clean": 3.17, "with_it": 2.64}, "d_band_centre_of_the_bonded_atoms_when_clean_eV": 0.79, "largest_move_of_a_slab_atom_Å": 0.31, "wavenumbers_cm-1": "45i 39 70 82 83 107 127 142 153 176 193 228 243 258 271 277 312 324 363 386 412 508 516 685 826 914 921 1027 1035 1051 1064 1106 1115 1127 1130 1204 1242 1351 1369 1393 1401 1405 1421 1428 1429 1435 1437 1449 1462 1502 2726 2771 2806 2834 2854 2855 2868 2885 2948 2968 3004 3025 3403", "structure_Å": "Ti1 0.00 0.00 2.03; C2 1.95 1.25 3.42; H3 1.92 1.21 4.53; H4 1.01 1.77 3.09; H5 1.99 0.19 3.06; N6 3.07 1.99 2.87; H7 3.93 1.44 2.94; C8 3.23 3.31 3.47; H9 3.29 3.29 4.58; H10 2.37 3.94 3.18; H11 4.14 3.79 3.07; C12 -2.58 -1.44 2.85; H13 -2.05 -2.31 2.46; H14 -2.48 -1.44 3.96; H15 -3.67 -1.52 2.62; N16 -2.02 -0.21 2.27; C17 -2.70 0.94 2.86; H18 -2.68 0.90 3.97; H19 -3.78 0.98 2.57; H20 -2.25 1.89 2.53; N21 0.53 -1.64 2.06; Ti(s) -2.05 -0.23 -0.03; Ti(s) 0.54 -1.96 0.15; Ti(s) 2.25 0.63 -0.14; Ti(s) -0.32 2.34 -0.14; N(s) 0.10 0.20 0.07"}}, "run_times": ["a search for a fragment's poses with the learned potential PET-MAD (117 atoms): 1,081 s on 16 vCPUs (Intel Xeon).", "a search for a step's saddles with the learned potential PET-MAD (117 atoms): 1,384 s on 16 vCPUs (AMD EPYC).", "rev-vdW-DF2 search for a saddle and its ends in our DFT code, with the learned potential PET-MAD choosing the steps, 2 runs (117 atoms): 880 to 1,307 s each on 16 vCPUs (AMD EPYC, Intel Xeon).", "rev-vdW-DF2 relaxation of a slab in our DFT code (96 atoms): 72 s on 16 vCPUs (Intel Xeon).", "rev-vdW-DF2 single point on a slab in our DFT code, with a search for lower electronic states, 3 runs (96 to 117 atoms): 53 to 364 s each on 16 vCPUs (AMD EPYC, Intel Xeon).", "r²SCAN+rVV10 single point on a slab in our DFT code, with a search for lower electronic states, 2 runs (96 to 117 atoms): 141 to 198 s each on 16 vCPUs (AMD EPYC).", "optB88-vdW single point on a slab in our DFT code, with a search for lower electronic states, 2 runs (96 to 117 atoms): 53 to 97 s each on 16 vCPUs (AMD EPYC, Intel Xeon).", "RPBE single point on a slab in our DFT code, with a search for lower electronic states, 2 runs (96 to 117 atoms): 64 to 125 s each on 16 vCPUs (AMD EPYC, Intel Xeon).", "searches for saddles and their ends with a learned potential, and not DFT (117 atoms): 13 s on one shared H100.", "rev-vdW-DF2 force constants of an adsorbate by finite differences in our DFT code, 4 runs (117 atoms): 631 to 1,080 s each on 16 vCPUs (AMD EPYC, Intel Xeon)."]}